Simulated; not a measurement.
{"formula": "ZnTe", "space_group": "P6_422", "property": "Pockels effect", "method": {"name": "r²SCAN perturbation theory for χ⁽²⁾, the Raman tensors and the Born charges, and r²SCAN+rVV10 finite displacements for the vibrations at Γ, in a clamped cell at 0 K and at low optical frequency", "program": "The DFT code, with our own scripts for combining those by Veithen, Gonze and Ghosez's formula", "known_error": "In our tests on three crystals whose gaps in r²SCAN are under 1.5 eV, CdSe's r was 0.9 times the measured one, GaAs's 1.4 times, and CuCl's had the wrong sign."}, "notes": ["r is in Voigt's notation, with x along a and z along c. Symmetry gives the entries that aren't listed, and all change sign in the inverted crystal.", "Each largest value is over all polarisations of the light and directions of the field. The field's sense, which isn't given, is the one that makes r positive, and its parts' signs follow that.", "A field E changes the refractive index n by −n³rE/2.", "The values leave out spin–orbit coupling.", "The remaining notes are on the crystal's structure and ground state.", "Without spin–orbit coupling, a narrow gap in r²SCAN+rVV10 of a compound of Sb, Te, Hg or Tl can be too wide as well as too narrow.", "With spin–orbit coupling a gap in r²SCAN+rVV10 is usually too narrow, so it needn't be nearer the real one than the gap without."], "caution": "Some of these results are doubtful; see the notes after them.", "structure": {"cell": {"a": 4.272, "c": 9.674}, "sites": [["Zn", "3c", 0.5, 0, 0], ["Te", "3d", 0.5, 0, 0.5]], "relaxed_in": "r²SCAN+rVV10", "starting_structure": "a calculated one from the Materials Project"}, "values": {"largest_r_pm_per_V": 0.38, "largest_n3r_pm_per_V": 14.3, "largest_n3r_over_the_permittivity_along_the_field_pm_per_V": 0.94, "of_the_largest_r": {"light_polarised": "at θ = 45° from z, at any φ", "field": "at θ = 90° from z and at the light's φ plus 90°", "electrons_part_pm_per_V": 0.0, "ions_part_pm_per_V": 0.38, "clamped_permittivity_along_the_field": 15.3, "vibrations_that_give_most": [{"frequency_cm-1": 57, "part_pm_per_V": 0.63, "kinetic_energy": "55% on Zn and 45% on Te"}, {"frequency_cm-1": 138, "part_pm_per_V": -0.45, "kinetic_energy": "66% on Te and 34% on Zn"}, {"frequency_cm-1": 178, "part_pm_per_V": 0.2, "kinetic_energy": "77% on Zn and 23% on Te"}]}, "r_pm_per_V": {"r41": 0.38}, "electrons_parts_pm_per_V": {"r41": 0.0}, "ions_parts_pm_per_V": {"r41": 0.38}, "refractive_indices_for_light_polarised": {"across c": 3.166, "along c": 3.545}}, "measured": ["Measured on ZnTe (zincblende, F-43m): refractive index 2.72 (at 2870 nm).", "Measured on ZnTe (zincblende, F-43m): refractive index 2.8 (at 1030 nm).", "Measured on ZnTe (cubic, point group -43m, F-43m): refractive index 2.93 (single crystal, at 690 nm).", "Measured on ZnTe (F-43m): refractive index 3.1 (300 K, near the band gap, on its long-wavelength side).", "Measured on ZnTe (cubic, point group -43m, F-43m): refractive index 3.01 (single crystal, at 616 nm)."], "ground_state": {"method": "r²SCAN+rVV10", "program": "dft", "energy_above_hull_meV_per_atom": 141, "magnetic_order": "none"}, "notes_on_the_results": {"notes": ["The electrons' response keeps r²SCAN's own gap, which is about 1.1 eV on its k-mesh, though a mesh can miss the band edges. The cell is clamped, as above its acoustic resonances, so the part that a piezoelectric strain adds is left out.", "An error of 0.06 eV/Å² in the force constants could change the largest r by up to about 0.04 pm/V.", "The product n³r is largest for about the same light and field as r.", "The ratio of n³r to the clamped permittivity along the field is largest for about the same light and field as r.", "The remaining notes are on the crystal's structure and ground state.", "The crystal's relaxation began in space group P3_121 with 6 atoms in the primitive cell, and ended within 0.03 Å of the higher symmetry of space group P6_422.", "The crystal lies 141 meV per atom above another structure of this formula, a measured one (COD 1540181) in space group F-43m."]}, "run_times": {"this_property": ["r²SCAN DFPT Raman tensors and χ⁽²⁾ with their ground state (6 atoms, 108 k-points, 500-point k-mesh for the density and further k-points of its own for the field's response): 4.1 min on 16 vCPUs (AMD EPYC).", "r²SCAN+rVV10 finite-difference Γ-point phonons with their ground state (6 atoms, 243 k-points): 31 s on 16 vCPUs (AMD EPYC).", "r²SCAN DFPT permittivity and Born charges with their ground state (6 atoms, 243 k-points, further k-points of its own for the field's response): 34 s on 16 vCPUs (AMD EPYC).", "Together these used 83 vCPU-minutes."]}}